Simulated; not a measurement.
{"formula": "KPbVO4", "space_group": "Pnma", "property": "large polarons", "method": {"name": "r²SCAN, by Fröhlich's model and Feynman's solution of it, from the band masses, the Born charges and the vibrations at Γ", "program": "dft", "known_error": "In our tests on six simple semiconductors and halides, the electrons' coupling lay within 20% of the value that follows from measurements in five (listed by Devreese, arXiv:cond-mat/0004497) and was half of it in CuCl (whose measured phonon we took from memory), and holes, edges of d or f bands and compounds of Pb, Bi or Po weren't tested."}, "notes": ["Spin–orbit coupling is left out. Where an edge is made of the levels of Pb, other than s levels, it can change that carrier's mass severalfold, and the other values change with the mass.", "Masses are in electron masses, at the polar phonons' energy from each band edge, and α is the Fröhlich coupling. The model leaves out short-range forces, which can trap a carrier whatever its α.", "Here k is in the reciprocal vectors of the cell that is given.", "The remaining notes are on the crystal's structure and ground state.", "In a chromate or an alkali metal's vanadate, the gap in r²SCAN can be too wide, as four were by 15 to 23% in our tests.", "With spin–orbit coupling a gap in r²SCAN is usually too narrow, so it needn't be nearer the real one than the gap without."], "caution": "Some of these results are doubtful; see the notes after them.", "structure": {"cell": {"a": 7.733, "b": 5.769, "c": 10.105}, "sites": [["K", "4c", 0.1839, 0.25, 0.0951], ["Pb", "4c", 0.0114, 0.25, 0.7178], ["V", "4c", 0.2502, 0.25, 0.4222], ["O", "4c", 0.0386, 0.25, 0.3859], ["O", "4c", 0.2764, 0.25, 0.5936], ["O", "8d", 0.1538, 0.5066, 0.8581]], "relaxed_in": "r²SCAN", "starting_structure": "a calculated one from the Materials Project"}, "values": {"electron_frohlich_coupling": null, "electron_polaron_binding_meV": null, "electron_polaron_mass_m_e": null, "hole_frohlich_coupling": null, "hole_polaron_binding_meV": null, "hole_polaron_mass_m_e": null, "mean_longitudinal_polar_phonon_meV": null}, "ground_state": {"method": "r²SCAN", "program": "dft", "energy_above_hull_meV_per_atom": 0, "magnetic_order": "none"}, "notes_on_the_results": {"notes": ["A vibration at Γ is imaginary, at 24i cm⁻¹, so the crystal would distort. That vibration's kinetic energy is 55% Pb and 32% O.", "ε∞ is 4.08. What follows is for the undistorted crystal, and leaves out any vibration that stays imaginary with the long wave's own field. By the others, 1/ε∞ − 1/ε₀, as a mean over directions, is 0.198. The longitudinal polar modes that screen most lie between 12 and 113 meV. One mean stands for them only roughly. Of all this, only ε∞ counts as a value.", "Electrons, at Γ: the conductivity mass is 3.1, and α uses ⟨√m⟩² = 4.0. Summed over the polar modes, α is 8.74, and with a mean phonon of 35 meV the length √(ħ/2mω) is 5.2 Å. The polaron is bound by 390 meV, and its mass is 990. With the band's anisotropy, the coupling is taken to add to the polaron's mass as α = 12.32 would in a round band. By direction and band, the masses run from about 1.3 to 14 or more, so one mass stands for them only roughly. The polaron's binding and mass are unsure, since so strongly coupled a carrier may well trap itself and hop, which a large polaron's model doesn't describe. None of these numbers for the electrons counts as a value, since the crystal would distort, and since in r²SCAN another valley at a point near k = (0, 0.5, 0.5), or a flat stretch of the band, lies within 0.05 eV of their edge, and the model leaves that out.", "Holes, at the zone-boundary point k = (0, 0.5, 0.5): the conductivity mass is 1.9, and α uses ⟨√m⟩² = 2.7, over 2 bands. Summed over the polar modes, α is 6.51, and with a mean phonon of 38 meV the length √(ħ/2mω) is 6.1 Å. The polaron is bound by 285 meV, and its mass is 230. With the band's anisotropy, the coupling is taken to add to the polaron's mass as α = 10.20 would in a round band. The bands' mixing, which is left out, would make the polaron heavier. By direction and band, the masses run from about 0.79 to 160 or more, so one mass stands for them only roughly. The polaron's binding and mass are unsure, since so strongly coupled a carrier may well trap itself and hop, which a large polaron's model doesn't describe. None of these numbers for the holes counts as a value, since the crystal would distort."]}, "run_times": {"this_property": ["r²SCAN DFPT Γ-point phonons, permittivity and Born charges with their ground state (28 atoms, 24 k-points, further k-points of its own for the field's response): 84 s on 16 vCPUs (AMD EPYC).", "r²SCAN single point with band energies, 2 runs (28 atoms, 24 k-points, bands at 56 k-points): 16 to 17 s each on 16 vCPUs (AMD EPYC).", "r²SCAN single point with band energies, 2 runs (28 atoms, 24 k-points): 24 s (bands at 10 k-points) and 26 s (bands at 11 k-points) on 4 vCPUs (AMD EPYC).", "Together these used 35 vCPU-minutes."]}}